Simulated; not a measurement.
{"formula": "C10H7BrClNO", "space_group": "P-1", "property": "effective masses", "method": {"name": "r²SCAN+rVV10 without spin–orbit coupling or phonons, as the bare bands' conductivity masses, averaged over each edge's carriers at 300 K", "program": "The DFT code and BoltzTraP2 26.3.1"}, "notes": ["A carrier's mass is the harmonic mean over directions.", "The distance to the next band is the least at one k-point, among the states within 0.1 eV of the edge.", "A density-of-states mass gives the effective density of states at 300 K, and can lie under the conductivity mass where a band isn't parabolic.", "Coordinates of k are in the reciprocal axes of the conventional cell.", "The remaining notes are on the crystal's structure and ground state.", "In a crystal of molecules, the gap in r²SCAN+rVV10 was typically 35 to 45% narrower than by G₀W₀ in our tests."], "caution": "Some of these results are doubtful; see the notes after them.", "values": {"electron_mass_mₑ": 7.5, "electron_masses_by_direction_mₑ": {"at 13° from b": 5.6, "at 23° from the normal to the bc plane": 7.7, "at 15° from the normal to the ab plane": 11}, "electron_density_of_states_mass_mₑ": 6.6, "effective_density_of_conduction_states_at_300_K_per_cm3": 4.3e+20, "conduction_bottom_at": "near k = (0.47, −0.42, 0.22)", "distance_to_the_next_conduction_band_eV": 0.03, "hole_mass_mₑ": 15, "hole_masses_by_direction_mₑ": {"at 4° from a": 7.2, "at 15° from [111]": 22, "at 16° from [01−1]": 48}, "hole_density_of_states_mass_mₑ": 9.2, "effective_density_of_valence_states_at_300_K_per_cm3": 7e+20, "valence_top_at": "near k = (−0.5, 0.08, 0.22)", "distance_to_the_next_valence_band_eV": 0.24}, "structure": {"cell": {"a": 5.487, "b": 7.25, "c": 12.217, "alpha": 89.72, "beta": 98.19, "gamma": 99.35}, "sites": [["C", "2i", 0.016, 0.2398, 0.0294], ["C", "2i", 0.0591, 0.142, 0.2194], ["C", "2i", 0.0855, 0.8555, 0.8833], ["C", "2i", 0.1335, 0.7587, 0.078], ["C", "2i", 0.1559, 0.6082, 0.355], ["C", "2i", 0.2093, 0.693, 0.2516], ["C", "2i", 0.2628, 0.332, 0.0462], ["C", "2i", 0.3052, 0.2334, 0.2338], ["C", "2i", 0.408, 0.3301, 0.1485], ["C", "2i", 0.4182, 0.7892, 0.2169], ["H", "2i", 0.0155, 0.932, 0.7123], ["H", "2i", 0.0367, 0.4724, 0.3446], ["H", "2i", 0.2759, 0.9298, 0.8977], ["H", "2i", 0.3262, 0.6008, 0.411], ["H", "2i", 0.3414, 0.4018, 0.978], ["H", "2i", 0.3997, 0.1719, 0.7352], ["H", "2i", 0.4, 0.5997, 0.8378], ["O", "2i", 0.0239, 0.6733, 0.1623], ["N", "2i", 0.3682, 0.8293, 0.1071], ["Br", "2i", 0.0365, 0.2426, 0.5597], ["Cl", "2i", 0.4939, 0.2236, 0.3598]], "relaxed_in": "r²SCAN+rVV10", "starting_structure": "a measured one from the Crystallography Open Database"}, "ground_state": {"method": "r²SCAN+rVV10", "program": "dft", "energy_above_hull_meV_per_atom": 314, "magnetic_order": "none"}, "notes_on_the_results": {"notes": ["HSE06 puts the valence top at zone-boundary point k = (0.5, 0, −0.5), so the holes' masses may differ from these.", "The remaining notes are on the crystal's structure and ground state.", "Its volume ends 8% smaller than in the measured structure from which it began. The calculation leaves out thermal and zero-point expansion."], "on_the_method": {"known_error": "We have no test on crystals of molecules or on bands as narrow as its electrons' and holes', whose masses depend strongly on the functional, and whose real carriers often hop as small polarons."}}, "run_times": {"this_property": ["r²SCAN+rVV10 single point with band energies, 6 runs (42 atoms, 24 k-points): from 9 s (bands at 2 k-points) to 38 s (bands at 320 k-points) on 16 vCPUs (AMD EPYC), summing to 2.5 min.", "BoltzTraP2, band interpolation and Boltzmann transport (42 atoms, 4 bands, 352 irreducible k-points): 4 s on 4 vCPUs (AMD EPYC).", "Together these used 41 vCPU-minutes."]}}